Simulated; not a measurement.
{"formula": "Mn3GeC", "space_group": "I4/mcm", "property": "vacancy", "of": {"defect": "C vacancy", "charge": 0}, "method": {"name": "r²SCAN supercell, relaxed in a fixed cell", "program": "dft", "known_error": "In 25 pure metals the vacancy's energy was 0.3 eV from the measured one on average and up to 1.1 eV off; no alloy or metallic compound was checked, and of magnetic compounds only two oxides, whose O vacancies were 0.3 and 0.9 eV too high."}, "notes": ["It is in a ferrimagnetic supercell of 60 atoms that repeats every 9.3 Å.", "The remaining notes are on the crystal's structure and ground state.", "A real form can lie above another if it is made at high pressure or temperature. DFT can also misrank two forms, as r²SCAN puts rutile above anatase, and hcp Co above bcc.", "r²SCAN can give a metal moments that are too large, or that the real one lacks, and can choose the wrong order."], "caution": "Some of these results are doubtful; see the notes after them.", "values": {"formation_energy_with_its_atom_put_in_its_element_eV": 0.67, "the_same_with_no_atom_moved_eV": 0.92, "element_as": "graphite (space group P6_3/mmc)", "change_of_net_moment_muB": 4.5}, "structure": {"cell": {"a": 5.28, "c": 8.343}, "sites": [["Mn", "4a", 0, 0, 0.25], ["Mn", "8h", 0.1727, 0.6727, 0], ["Ge", "4b", 0, 0.5, 0.25], ["C", "4c", 0, 0, 0]], "relaxed_in": "r²SCAN", "starting_structure": "a measured one from the Crystallography Open Database"}, "ground_state": {"method": "r²SCAN", "program": "dft", "energy_above_hull_meV_per_atom": 27, "magnetic_order": "ferrimagnetic"}, "notes_on_the_results": {"notes": ["Relaxing moves the nearest atoms: 6 Mn by 0.04 Å inwards on average.", "A learned potential (PET-OMat) gave DFT its first guess, and found no other low minimum by pushing the atoms around this vacancy.", "The crystal lies above a mixture that has elemental C, so C's chemical potential in it may be above the element's, which would raise the energy by as much.", "The remaining notes are on the crystal's structure and ground state.", "The crystal lies 27 meV per atom above another structure of this formula, one built by analogy with a form of V₃GeC, in space group Cmcm."]}, "run_times": {"this_property": ["The learned potential PET-OMat, relaxations of a supercell with a vacancy (59 atoms, 1 defect position): 36 s on 16 vCPUs (AMD EPYC).", "r²SCAN relaxation in a fixed cell, 2 runs (3×3×3 k-mesh, spin-polarised): 79 s (60 atoms, 5 steps) and 1.7 min (59 atoms, 6 steps) on 16 vCPUs (AMD EPYC).", "r²SCAN single point, 3 runs (spin-polarised): from 52 s (59 atoms, 3×3×3 k-mesh) to 7.2 min (59 atoms, 240 k-points) on 16 vCPUs (AMD EPYC), summing to 9.6 min.", "r²SCAN single point (10 atoms, 162 k-points, spin-polarised): 31 s on 4 vCPUs (AMD EPYC).", "Together these used 3.6 vCPU-hours.", "Its runs, timed or not, include those on the perfect crystal, but not any shared ones behind its element's energy."]}}